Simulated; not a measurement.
{"formula": "Bi2Mo3O12", "space_group": "P2_1/c", "property": "relaxed structure and ground state", "method": {"name": "vdW-DF3-opt2", "program": "VASP 6.6.1", "in_general": "The crystal is relaxed with density functional theory in VASP, a plane-wave PAW code, using vdW-DF3-opt2, a nonlocal van der Waals functional, with spin. DFT starts from a learned potential's guess (PET-MAD or PET-OMat) where that lies near the starting structure, and from the starting structure too where the guess goes far. A few collinear magnetic orders are tried wherever a moment survives, and the relaxation keeps the starting symmetry unless such an order lowers it. All this is at 0 K, for perfectly ordered crystals, without zero-point energy, spin–orbit coupling or a Hubbard U. VASP gives the energies, forces and stresses, and our own optimiser moves the atoms and the cell, with the stress corrected for the finite cutoff.", "caveats": ["Spin–orbit coupling, which is left out, may narrow this gap. In our tests on 266 insulators with bismuth, pooled over methods from PBE and r²SCAN to hybrids and G₀W₀, it took 0.45 eV off the gap in the median, and up to 1.7."]}, "structure": {"cell": {"a": 7.726, "b": 11.416, "c": 11.878, "beta": 114.93}, "sites": [["Bi", "4e", 0.0939, 0.1292, 0.4241], ["Bi", "4e", 0.2632, 0.6322, 0.7617], ["Mo", "4e", 0.0453, 0.6139, 0.419], ["Mo", "4e", 0.2596, 0.1315, 0.7976], ["Mo", "4e", 0.4235, 0.6512, 0.1074], ["O", "4e", 0.0453, 0.2075, 0.7993], ["O", "4e", 0.0605, 0.0515, 0.2398], ["O", "4e", 0.1292, 0.2109, 0.0789], ["O", "4e", 0.1386, 0.5477, 0.5773], ["O", "4e", 0.1516, 0.0572, 0.6536], ["O", "4e", 0.221, 0.6951, 0.1486], ["O", "4e", 0.2335, 0.7072, 0.4325], ["O", "4e", 0.2964, 0.5582, 0.9773], ["O", "4e", 0.308, 0.026, 0.9091], ["O", "4e", 0.3783, 0.2099, 0.4304], ["O", "4e", 0.4546, 0.0499, 0.2784], ["O", "4e", 0.4853, 0.1866, 0.7924]], "relaxed_in": "vdW-DF3-opt2", "starting_structure": "a calculated one from the Materials Project", "before_relaxation": {"space_group": "P2_1/c", "cell": {"a": 7.695, "b": 11.408, "c": 11.848, "beta": 114.31}, "sites": [["Bi", "4e", 0.093, 0.1293, 0.4224], ["Bi", "4e", 0.2611, 0.6328, 0.7582], ["Mo", "4e", 0.0477, 0.6154, 0.4189], ["Mo", "4e", 0.2594, 0.1318, 0.7952], ["Mo", "4e", 0.4239, 0.6484, 0.1069], ["O", "4e", 0.0471, 0.2075, 0.8012], ["O", "4e", 0.059, 0.0517, 0.2384], ["O", "4e", 0.1244, 0.2119, 0.0769], ["O", "4e", 0.1421, 0.5485, 0.5752], ["O", "4e", 0.1526, 0.0575, 0.6535], ["O", "4e", 0.22, 0.6961, 0.1464], ["O", "4e", 0.2328, 0.7074, 0.4279], ["O", "4e", 0.297, 0.5578, 0.9777], ["O", "4e", 0.3105, 0.0272, 0.9056], ["O", "4e", 0.3785, 0.2068, 0.4307], ["O", "4e", 0.4579, 0.0479, 0.2802], ["O", "4e", 0.4831, 0.1889, 0.7897]]}}, "values": {"volume_Å3_per_atom": 13.97, "density_g_per_cm3": 6.28, "formation_energy_eV_per_atom": -1.931, "band_gap_eV": 2.42, "least_direct_gap_eV": 2.46, "magnetic_order": "none"}, "notes_on_the_results": {"notes": ["Relaxed Bi₂Mo₃O₁₂: space group P2_1/c, 68 atoms in the primitive cell, 13.97 Å³ per atom, 6.28 g/cm³", "Neighbours: Bi1 and Bi2 have 8 O at 2.21 to 2.81 Å. Mo1, Mo2 and Mo3 have 5 O (4 at 1.71 to 1.89 and 1 at 2.15 to 2.34 Å) [more O from 2.55 Å]. O1, O6 and O8 have 1 Mo at 1.79 to 1.89 Å and 2 Bi at 2.31 to 2.61 Å. O2 has 1 Mo at 1.85 Å and 2 Bi at 2.27 and 2.56 Å. O3 and O7 have 1 Mo at 1.75 Å and 1 Bi at 2.52 to 2.81 Å (Mo–O–Bi 128 to 130°). O4, O10 and O12 have 2 Mo (1 at 1.87 to 1.89 and 1 at 2.15 to 2.34 Å) and 1 Bi at 2.21 to 2.37 Å. O5 has 1 Mo at 1.77 Å and 2 Bi at 2.70 and 2.74 Å. O9 has 1 Mo at 1.71 Å. O11 has 1 Mo at 1.73 Å and 1 Bi at 2.51 Å (Mo–O–Bi 136°). The shortest Mo–Mo distance is 3.33 Å, Bi–Mo 3.59 Å and Bi–Bi 3.84 Å.", "DFT ends in this structure from the starting structure. From a learned potential's guess it ends with 60 of the 68 atoms over 0.15 Å from their places here, by up to 0.54 Å for O, in a cell that is strained by up to 6%. That is 9 meV higher for all 68 atoms together, though on another k-mesh.", "Formation energy: −1.931 eV per atom, from rhombohedral Bi (space group R-3m), bcc Mo (space group Im-3m) and O₂ molecules.", "Magnetism: no moments survive from a start with parallel spins.", "Band gap (vdW-DF3-opt2): 2.42 eV, indirect, from a point near k = (0.16, 0.06, 0.36) to Γ. The least direct gap is 2.46 eV, at a point near k = (0.08, 0, 0.28). Spin–orbit coupling, which is left out, may narrow this gap. In our tests on 266 insulators with bismuth, pooled over methods from PBE and r²SCAN to hybrids and G₀W₀, it took 0.45 eV off the gap in the median, and up to 1.7. Here k is in the reciprocal axes of the conventional cell."]}, "run_times": {"this_calculation": ["The learned potential PET-MAD, first guess at the structure, which DFT may not use (68 atoms): 33 s on 4 vCPUs (AMD EPYC).", "VASP, vdW-DF3-opt2 single point, 4 runs (68 atoms): from 12 min (6 k-points, spin-polarised, light settings) to 28 min (24 k-points) on 32 vCPUs, summing to 75 min.", "The learned potential PET-OMat, finite-difference Hessian to precondition DFT's relaxation, 3 runs (68 atoms): 21 to 33 s each on 4 vCPUs (AMD EPYC), summing to 78 s.", "VASP, vdW-DF3-opt2 relaxation, 3 runs (68 atoms, 4 steps): from 21 min (4 k-points) to 66 min (6 k-points) on 32 vCPUs, summing to 1.9 h.", "VASP, vdW-DF3-opt2 single point with band energies (68 atoms, 12 k-points, bands at 113 k-points): 95 min on 32 vCPUs (AMD EPYC).", "Together these used 152 vCPU-hours."]}}